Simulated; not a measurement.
{"formula": "TlPbMnCl5", "space_group": "C2/c", "property": "band gap", "method": {"name": "HSE06, without phonons or spin–orbit coupling, but for the values that name the coupling", "program": "dft", "known_error": "In our tests on 44 magnetic insulators of 3d metals, HSE06 missed the measured gap, mostly an edge of absorption, by 0.7 eV on average, and was usually too wide."}, "notes": ["HSE06's band edges were sought on its k-mesh, at points where the ground state's bands lie at or near their edges, and where its own levels pointed to a narrower gap. So a place that symmetry doesn't fix is usually taken from those bands, and is only rough.", "Excitations within a partly filled d shell can absorb light far below this gap.", "That is with the moments along c, and is only an estimate, since a magnet's band edges may be other states in the two methods.", "Coordinates of k are in the reciprocal axes of the conventional cell.", "The remaining notes are on the crystal's structure and ground state.", "r²SCAN+U+rVV10 can choose the wrong magnetic order, or give one to a crystal that really has none."], "structure": {"cell": {"a": 8.904, "b": 12.398, "c": 9.683, "beta": 112.3}, "sites": [["Tl", "4e", 0, 0.355, 0.25], ["Pb", "4a", 0, 0, 0], ["Mn", "4e", 0, 0.6815, 0.25], ["Cl", "4e", 0, 0.111, 0.25], ["Cl", "8f", 0.1311, 0.2085, 0.63], ["Cl", "8f", 0.1707, 0.4271, 0.9521]], "relaxed_in": "r²SCAN+U+rVV10 (U = 1.7 eV on Mn)", "starting_structure": "a calculated one from the Alexandria database"}, "values": {"band_gap_eV": 4.59, "gap_type": "indirect", "valence_top_at": "near k = (0.17, 0.98, 0.08)", "conduction_bottom_at": "zone-boundary point k = (0.5, 0.5, −0.5)", "least_direct_gap_eV": 4.78, "least_direct_gap_at": "zone-boundary point k = (0.5, 0.5, −0.5)", "band_gap_with_spin_orbit_eV": 4.12, "sizes_of_the_largest_moments_within_atomic_spheres_μB": {"Mn": 4.35}}, "ground_state": {"method": "r²SCAN+U+rVV10", "program": "dft", "energy_above_hull_meV_per_atom": 96, "band_gap_eV": 3.97, "band_gap_with_spin_orbit_eV": 3.5, "magnetic_order": "antiferromagnetic"}, "notes_on_the_results": {"notes": ["The gap with spin–orbit coupling is HSE06's, less the 0.47 eV that the coupling takes from the gap in r²SCAN+U+rVV10 on this structure."]}, "run_times": {"this_property": ["HSE06 single point with band energies (16 atoms, 18 k-points, bands at 5 k-points, spin-polarised): 2.3 min on 16 vCPUs (Intel Xeon)."]}}